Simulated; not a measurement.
{"formula": "NiCu6Zn5", "space_group": "Immm", "property": "orbital make-up of the electronic states", "method": {"name": "r²SCAN, with Löwdin's projections of the states", "program": "our DFT code", "known_error": "In our tests on 61 crystals, our DFT code and VASP agreed within 0.05 eV on a centre and 1 point on a share nine times in ten, but another choice of orbitals often changes a share by 10 to 60% of itself, and typically moves a centre by 0.1 eV, or by 0.3 for an early metal's d and 0.7 for a metal's p."}, "notes": ["Our DFT code projects the states on free atoms' orbitals, made orthogonal by Löwdin's method, and our own script averages over energy, so counts and shares are approximate.", "A shell's centre is the mean energy of the middle 80% of its filled states, over all its element's atoms, and its marks are the means around their 10% and 90% points. Its count includes its share of the bonds, so a formally empty shell has one too.", "In our tests against measurement (in arXiv:1505.05245 and arXiv:2007.11150), r²SCAN put the d states of Zn and Cd 1.6 to 3.2 eV too high.", "Energies are from the Fermi level, and states are counted down to −12 eV, or −17 for Zn 3d. A shell may have gaps between its marks, so its centre is a mean and needn't be a level. Weight in a distant band can pull a mark far out, and the centre too.", "Densities of states are of both spins, and are converged to about 5%, except beside narrow peaks and in dips. Those at the Fermi level are averaged over about 0.1 eV, so beside a steep edge they take in its tail."], "caution": "Some of these results are doubtful; see the notes after them.", "values": {"filled_shells": {"Ni 3d": {"electrons_per_atom": 9.1, "centre_eV": -1.45, "lower_mark_eV": -3.5, "upper_mark_eV": -0.7}, "Cu 3d": {"electrons_per_atom": 9.8, "centre_eV": -3.33, "lower_mark_eV": -4.5, "upper_mark_eV": -2.3}, "Zn 3d": {"electrons_per_atom": 10.0, "centre_eV": -7.77, "lower_mark_eV": -8.3, "upper_mark_eV": -7.1}}, "states_at_the_fermi_level_per_eV_per_atom": 0.29, "mean_states_per_eV_per_atom_in_ranges_from_the_fermi_level": {"−1.5 to 0 eV": 0.65, "−0.3 to 0 eV": 0.33, "0 to 0.3 eV": 0.28, "0 to 1.5 eV": 0.25}, "shares_at_the_fermi_level_percent": {"Ni 3d": 18, "Cu 3d": 14, "Zn 3d": 1, "the rest": 67}, "states_at_the_fermi_level_per_eV_per_atom_of_its_element": {"Ni 3d": 0.61, "Cu 3d": 0.081, "Zn 3d": 0.007}}, "structure": {"cell": {"a": 3.661, "b": 7.172, "c": 11.111}, "sites": [["Ni", "2a", 0, 0, 0], ["Cu", "4h", 0, 0.2484, 0.5], ["Cu", "8l", 0, 0.25, 0.1644], ["Zn", "2d", 0.5, 0, 0.5], ["Zn", "4i", 0, 0, 0.3286], ["Zn", "4j", 0.5, 0, 0.1579]], "relaxed_in": "r²SCAN", "starting_structure": "a calculated one from the Alexandria database"}, "ground_state": {"method": "r²SCAN", "program": "our DFT code", "energy_above_hull_meV_per_atom": 29, "magnetic_order": "none"}, "notes_on_the_results": {"notes": ["Within 1.5 eV of the Fermi level the density of states, per eV and atom and averaged over about 0.1 eV, is highest (1.07) at −1.05 eV. It stays above half of that from −1.68 to −0.83 eV, which reaches beyond those 1.5 eV. Within 1.5 eV of the Fermi level it is lowest (0.19) at the upper end of that range.", "The rest of the states lies in shells that aren't named, such as most elements' outer s, or in no orbital, as between the atoms. At the Fermi level it is so large that the named shells are a poor description. Most metals' empty p shells aren't projected on, so their neighbours' counts and shares take in part of that weight."]}, "run_times": {"this_property": ["Our DFT code, r²SCAN single point with density of states (12 atoms, 11×11×11 k-mesh, 20×20×20 k-mesh for the density of states): 1.8 min on 16 vCPUs (Intel Xeon)."]}}